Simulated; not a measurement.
{"formula": "Li2(NH3)8Te2", "space_group": "P-1", "property": "refractive index and optical absorption", "method": {"name": "r²SCAN+rVV10 by independent particles, moved to HSE06's gap, without excitons, local fields, phonons or spin–orbit coupling", "program": "dft", "known_error": "In our tests on three crystals of molecules or rare-gas atoms the refractive index was 6 to 9% too high, partly because their relaxed cells are denser than the measured ones."}, "notes": ["Local fields, which are strong in a molecule or a molecular ion, would lower the index most along its bonds, and can halve the birefringence. If p, d or f levels of Te form a band edge, spin–orbit coupling mixes them, which can brighten a weak or forbidden transition, though not one that parity forbids, and can shrink the spread between polarisations.", "The onsets rest on HSE06's gap, which is too narrow in such crystals, and leave out excitons, which lower a real edge and so take back much of that error, or reverse it. In our two tests, that gap lay 0.3 and 0.4 eV above the measured edge of absorption.", "Coordinates of k are in the reciprocal axes of the conventional cell.", "The remaining notes are on the crystal's structure and ground state.", "With spin–orbit coupling a gap in r²SCAN+rVV10 is usually too narrow, so it needn't be nearer the real one than the gap without."], "caution": "Some of these results are doubtful; see the notes after them.", "structure": {"cell": {"a": 6.648, "b": 7.193, "c": 8.372, "alpha": 77.09, "beta": 66.33, "gamma": 86.26}, "sites": [["Li", "2i", 0.2021, 0.419, 0.2074], ["N", "2i", 0.0469, 0.6879, 0.5522], ["N", "2i", 0.092, 0.6607, 0.0799], ["N", "2i", 0.2631, 0.1674, 0.1141], ["N", "2i", 0.4713, 0.4829, 0.2519], ["H", "2i", 0.0284, 0.7274, 0.1847], ["H", "2i", -0.0392, 0.6382, 0.0525], ["H", "2i", 0.0355, 0.2285, 0.5166], ["H", "2i", 0.1146, 0.0959, 0.1716], ["H", "2i", 0.1434, 0.6033, 0.4708], ["H", "2i", 0.1516, 0.7781, 0.5623], ["H", "2i", 0.1874, 0.7622, -0.027], ["H", "2i", 0.3359, 0.1439, 0.9878], ["H", "2i", 0.356, 0.0969, 0.1801], ["H", "2i", 0.3941, 0.5303, 0.8589], ["H", "2i", 0.4972, 0.6059, 0.2836], ["H", "2i", 0.4767, 0.3738, 0.3521], ["Te", "2i", 0.3546, 0.0573, 0.6528]], "relaxed_in": "r²SCAN+rVV10", "starting_structure": "a measured one from the Crystallography Open Database"}, "values": {"refractive_index_at_long_wavelengths": 1.79, "electronic_permittivity": 3.2, "refractive_index_at_589_nm": 1.86, "refractive_index_at_589_nm_by_polarisation": {"at 24° from b": 1.76, "at 24° from a": 1.79, "at 45° from c": 2.03}, "birefringence_at_long_wavelengths": 0.214, "birefringence_at_589_nm": 0.265, "abbe_number": null, "onset_of_direct_absorption_at_1_per_μm_eV": 2.49, "onset_above_band_gap_eV": 0.1, "onset_of_direct_absorption_at_10_per_μm_eV": 4.89, "direct_absorption_at_589_nm_per_μm": 0, "efficiency_of_an_ideal_solar_cell_0.5_μm_thick_by_direct_absorption_percent": 7.0}, "ground_state": {"method": "r²SCAN+rVV10", "program": "dft", "energy_above_hull_meV_per_atom": 0, "magnetic_order": "none"}, "notes_on_the_results": {"notes": ["Every transition is moved up by 0.61 eV, which makes the least direct gap 2.49 eV, as in HSE06. The band gap in HSE06 is 2.39 eV, and without phonons nothing is absorbed between the two.", "The transition across r²SCAN+rVV10's least direct gap, at a point near k = (−0.11, 0.11, 0.36), is weak: its Kane energy 2|p|²/m is 0.13 eV, as a mean over polarisations. That is summed over the 2 transitions within about 0.03 eV of the lowest. The first transition at that point whose mean Kane energy is 1 eV or more lies 2.43 eV higher.", "Some polarisation reaches 1 per μm at 2.49 eV, and each has done so by 3.83 eV. But they don't all reach it at once until 4.07 eV.", "Up to 9 eV, the mean ε₂, smoothed by 0.1 eV, has 5 peaks, of which the lowest in energy and the most prominent are 0.34 at 2.6 eV, 7.5 at 5.1 eV, 3.3 at 5.9 eV and 3.6 at 6.6 eV.", "The mean index rises by 0.1157 from 656 to 486 nm, for an Abbe number of 7.5, which doesn't count, since the crystal absorbs at or near those wavelengths.", "Sunlight (AM1.5G) offers 7.6 mA/cm² above the band gap of 2.39 eV, of which a film 500 nm thick on a mirror, with no reflection at its front, absorbs 3.7 by direct transitions. With only the radiative loss of a perfect absorber with that gap, a film's efficiency would be 7.0%.", "Spin–orbit coupling, which is left out, narrows the least direct gap by 0.22 eV, and may move the onsets by as much.", "The remaining notes are on the crystal's structure and ground state.", "In our tests on crystals of molecules, so narrow a gap in r²SCAN+rVV10 was typically 25 to 40% narrower than HSE06's, which may itself be too narrow."]}, "run_times": {"this_property": ["HSE06 single point with band energies (36 atoms, 36 k-points, bands at 8 k-points): 14 s on 16 vCPUs (AMD EPYC).", "r²SCAN+rVV10 single point with independent-particle optics (36 atoms, 48 k-points, 138 bands, k·p interpolation between the k-points): 21 s on 16 vCPUs (AMD EPYC).", "r²SCAN+rVV10 single point with independent-particle optics (36 atoms, 48 k-points, 1 k-point for the optics, 47 empty bands): 18 s on 16 vCPUs (AMD EPYC).", "Together these used 14 vCPU-minutes."]}}